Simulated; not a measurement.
{"formula": "GaMo4S8", "space_group": "F-43m", "property": "relaxed structure and ground state", "method": {"name": "r²SCAN", "program": "VASP 6.6.1", "in_general": "The crystal is relaxed with density functional theory in VASP, a plane-wave PAW code, using r²SCAN, a meta-GGA functional, with spin. DFT starts from a learned potential's guess (PET-MAD or PET-OMat) where that lies near the starting structure, and from the starting structure too where the guess goes far. A few collinear magnetic orders are tried wherever a moment survives, and the relaxation keeps the starting symmetry unless such an order lowers it. All this is at 0 K, for perfectly ordered crystals, without zero-point energy, spin–orbit coupling, a Hubbard U or long-range dispersion forces. VASP gives the energies, forces and stresses, and our own optimiser moves the atoms and the cell, with the stress corrected for the finite cutoff."}, "caution": "Some of these results are doubtful; see the notes after them.", "values": {"volume_Å3_per_atom": 18.07, "density_g_per_cm3": 5.02, "formation_energy_eV_per_atom": -0.932, "cohesive_energy_eV_per_atom": 4.68, "band_gap_eV": 0.33, "least_direct_gap_eV": 0.43, "magnetic_order": "ferromagnetic", "net_spin_moment_μB_per_formula_unit": 1.0, "largest_atomic_spin_moment_μB": 0.18}, "structure": {"cell": {"a": 9.794}, "sites": [["Ga", "4a", 0, 0, 0], ["Mo", "16e", 0.3984, 0.3984, 0.3984], ["S", "16e", 0.135, 0.135, 0.135], ["S", "16e", 0.633, 0.633, 0.633]], "relaxed_in": "r²SCAN", "starting_structure": "a measured one from the Crystallography Open Database", "before_relaxation": {"space_group": "F-43m", "cell": {"a": 9.74}, "sites": [["Ga", "4a", 0, 0, 0], ["Mo", "16e", 0.3974, 0.3974, 0.3974], ["S", "16e", 0.135, 0.135, 0.135], ["S", "16e", 0.6343, 0.6343, 0.6343]]}}, "measured": ["Measured at an unlisted temperature: a = 9.740 Å (Journal of Solid State Chemistry, 1984; COD 1008242). The relaxed volume is 1.7% larger. In the measured cell, the relaxed fractional coordinates put every atom within 0.03 Å of its measured place."], "notes_on_the_results": {"notes": ["Relaxed GaMo₄S₈: space group F-43m, 13 atoms in the primitive cell, 18.07 Å³ per atom, 5.02 g/cm³", "Neighbours: Ga has 4 S at 2.29 Å [GaS₄ tetrahedron]. Mo has 6 S (3 at 2.34 and 3 at 2.62 Å) and 3 Mo at 2.81 Å [MoS₆ octahedron, uneven bonds, angles 75 to 104°]. S1 has 1 Ga at 2.29 Å and 3 Mo at 2.62 Å. S2 has 3 Mo at 2.34 Å.", "Formation energy: −0.932 eV per atom, from α-Ga (space group Cmce), bcc Mo (space group Im-3m) and orthorhombic S₈ (space group Fddd).", "Magnetism: undecided, since the lowest states are too close to rank with confidence. One has opposed spins and no net moment, and the results here are for another, which is ferromagnetic, with a net moment of 1.00 μB per formula unit (μ₀M = 0.050 T). The moments within atomic spheres, whose radii are about 0.4 of each atom's shortest bond and so grow with it, are Mo 0.17 μB.", "This is the lowest state found from 19 collinear starts. On one structure close to the final one, rougher runs with fewer k-points give the states these energies in meV per Mo, by the share of Mo–Mo pairs that are opposed: parallel, 0; all at 4.13 Å, +0.8. With each relaxed and with the full k-points, the best other state lies 0.7 meV per Mo higher. In the rougher runs, an opposed order at +0.8 meV per Mo has a gap in r²SCAN that is 0.10 eV wider than parallel spins'.", "The starting symmetry leaves electrons in a partly filled degenerate level, so strains that split it were tried too, and led to this state.", "Parallel spins gain 24 meV per Mo on leaving the crystal's symmetry, under which the electrons share a degenerate level's orbitals equally. That comes from filling some of those orbitals rather than others, together with the distortion, and mostly from the filling if the atoms hardly move.", "That distortion strains the crystal by up to 1.2% and shifts atoms by up to 0.05 Å, which is averaged out in the structure above. Before that averaging, 3/4 of Mo has 6 S at 2.33 to 2.62 Å and 1/4 has 6 S (3 at 2.35 and 3 at 2.64 Å).", "Band gap (r²SCAN): 0.33 eV, indirect, from X to Γ. Both edges belong to the minority spin. The least direct gap within one spin is 0.43 eV, at a point near k = (0.8, 0.5, 0.2). Here k is in the reciprocal axes of the conventional cell."]}, "run_times": {"this_calculation": ["VASP, r²SCAN single point, 23 runs: from 2.8 min (13 atoms, 5×5×5 k-mesh, light settings) to 27 min (13 atoms, 6×6×6 k-mesh, spin-polarised) on 4 vCPUs (AMD EPYC), summing to 3.8 h.", "VASP, r²SCAN single point, 5 runs (spin-polarised): from 4.9 min (13 atoms, 108 k-points) to 14 min (26 atoms, 64 k-points, light settings) on 16 vCPUs, summing to 53 min.", "The learned potential PET-OMat, finite-difference Hessian to precondition DFT's relaxation, 2 runs (13 atoms): 8 to 9 s each on 4 vCPUs (AMD EPYC).", "VASP, r²SCAN relaxation, 2 runs (13 atoms, spin-polarised): 6.1 min (5×5×5 k-mesh, 2 steps) and 23 min (50 k-points, 8 steps) on 16 vCPUs (AMD EPYC).", "VASP, r²SCAN single point with band energies (13 atoms, 108 k-points, bands at 81 k-points, spin-polarised): 15 min on 16 vCPUs (AMD EPYC).", "Together these used 41 vCPU-hours."]}}